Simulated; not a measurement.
{"material": "amorphous Ti₆₀Al₄₀ oxide", "nominal_atomic_percent": {"Al": 14.29, "O": 64.29, "Ti": 21.43}, "how_its_cells_were_made": "The learned potential PET-MAD-S 1.6 cooled 6 melts of about 98 atoms (starting temperature 3000 to 3600 K) at 65 to 80 K/ps, with its pressure corrected to DFT's, to 45% of their starting temperature, and then to 300 K in a few ps. VASP, in r²SCAN+rVV10 without spin, then relaxed each glass's atoms and volume at 0 K. Springs kept the hot anions from pairing. So fast a quench leaves more disorder than a real glass has, and the composition may really crystallise or unmix.", "cell": "Number 4 of 6. One cell's values scatter about the glass's.", "atoms_in_the_cell": {"Al": 14, "O": 63, "Ti": 21}, "structure": {"method": "A learned potential's quench, last relaxed in r²SCAN+rVV10 by our DFT code.", "cubic_cell_side_angstrom": 10.393, "positions_angstrom": {"Al": [[3.03, 7.33, 1.66], [7.7, 10.33, 8.69], [8.0, 1.95, 0.41], [2.25, 8.2, 9.23], [5.42, 9.02, 5.9], [0.31, 6.76, 1.11], [8.97, 1.24, 6.16], [2.38, 8.58, 4.65], [4.97, 4.92, 2.38], [8.09, 1.63, 3.34], [6.12, 1.56, 6.32], [3.82, 5.24, 9.88], [0.23, 0.61, 9.86], [4.85, 9.18, 2.56]], "O": [[5.46, 5.67, 6.02], [2.95, 10.37, 4.96], [1.52, 6.53, 2.48], [4.03, 7.98, 6.09], [2.83, 3.92, 9.28], [0.05, 1.09, 4.89], [0.84, 4.75, 5.23], [2.96, 5.42, 6.99], [7.62, 1.11, 7.38], [0.56, 0.46, 1.17], [9.03, 3.33, 0.52], [1.54, 2.61, 6.26], [1.45, 9.17, 6.24], [3.84, 5.76, 1.2], [9.37, 2.97, 6.01], [9.09, 5.85, 2.02], [8.47, 5.3, 4.92], [8.19, 3.89, 8.41], [3.78, 4.92, 3.83], [6.52, 2.39, 10.01], [4.05, 1.35, 10.09], [9.1, 6.18, 9.48], [4.84, 2.2, 5.08], [8.77, 10.37, 3.09], [1.25, 7.32, 8.04], [6.17, 4.12, 3.63], [5.1, 2.28, 7.78], [8.3, 7.74, 3.67], [1.05, 9.07, 3.49], [3.65, 9.27, 8.86], [1.77, 7.65, 0.43], [5.25, 0.06, 6.83], [4.42, 0.57, 2.31], [2.23, 2.21, 3.85], [5.4, 4.87, 9.08], [7.85, 6.14, 7.15], [9.94, 7.43, 6.21], [5.48, 9.66, 4.23], [0.9, 9.53, 9.1], [0.53, 2.28, 9.24], [6.11, 10.02, 9.43], [0.99, 4.06, 2.95], [0.49, 4.59, 7.91], [8.55, 8.8, 8.27], [3.52, 8.15, 3.22], [9.26, 2.91, 3.29], [6.3, 6.13, 2.17], [5.9, 7.62, 8.04], [10.13, 0.31, 7.16], [1.91, 6.89, 5.08], [0.47, 5.04, 0.46], [6.9, 7.5, 10.36], [8.78, 0.65, 9.91], [6.66, 3.42, 6.35], [3.69, 6.86, 9.11], [2.52, 1.12, 7.79], [7.14, 8.54, 5.7], [7.09, 1.63, 1.9], [7.5, 1.08, 4.94], [4.69, 3.35, 1.58], [6.63, 8.87, 2.24], [9.61, 8.18, 1.28], [4.37, 8.44, 0.95]], "Ti": [[1.47, 0.7, 6.08], [7.38, 9.33, 3.9], [8.26, 4.32, 6.45], [4.45, 6.6, 7.18], [3.7, 1.28, 3.94], [0.54, 2.97, 4.55], [0.12, 8.84, 7.46], [4.17, 0.64, 8.42], [1.98, 5.48, 3.86], [8.36, 7.01, 5.48], [10.31, 9.6, 2.28], [1.79, 3.0, 8.18], [7.76, 7.18, 8.71], [7.61, 7.19, 1.81], [5.19, 4.14, 5.01], [6.3, 3.46, 8.52], [5.19, 1.8, 1.02], [9.82, 4.22, 1.98], [5.22, 8.42, 9.68], [9.78, 4.47, 9.4], [1.31, 5.99, 6.69]]}}, "density": {"method": "The volume that VASP's r²SCAN+rVV10 gave after the learned potential's quench.", "known_error": "It was 4% from the measured density (root mean square) in 45 oxide glasses and dense films.", "g_per_cm3": 3.54}, "thermal_conductivity": {"method": "Calculated by the harmonic theory of Allen and Feldman, in r²SCAN+rVV10 without spin, by our plane-wave PAW DFT code. That relaxed the cell's atoms again at its volume, to 0.003 eV/Å, and found its force constants by perturbation theory, at 500 eV and Γ. They were interpolated to 4×4×4 wavevectors, with the long-ranged forces of the Born charges. A mode's diffusivity sums its couplings to the others by the heat flux, and we gave that sum's delta function a Gaussian's standard deviation of 1.4 meV, which is four spacings of the lower half of the modes. The modes have Bose–Einstein statistics, and the structure is frozen at every temperature. Anharmonicity, the long free paths of sound waves, any electrons' heat and a film's interfaces are left out.", "known_error": "It usually reads low, and it failed its check on films. For about 55 bulk oxide glasses at room temperature, it gave a median 0.8 of the measured value, and 0.65 to 1.1 for eight in ten. About a quarter of those were measured as diffusivities, which we multiplied by our own heat capacities. For 19 oxide and nitride films the median was 0.8 too, but that range was 0.5 to 1.6, and it predicted the changes between one laboratory's films no better than assuming none. In–Zn and In–Ga–Zn oxides read 0.45 to 0.75, and no oxide of Hf or Zr could be checked. Other temperatures are nearly unchecked, and the cold values can be much lower still, as Si₃N₄'s was at 100 K.", "at_300_k_w_per_m_k": 1.25, "along_x_y_and_z_at_300_k_w_per_m_k": [1.18, 1.28, 1.3], "by_temperature_w_per_m_k": {"100 K": 0.523, "150 K": 0.796, "200 K": 0.997, "250 K": 1.14, "300 K": 1.25, "400 K": 1.39, "500 K": 1.47, "600 K": 1.52}}, "dielectric_response": {"method": "Perturbation theory in r²SCAN+rVV10 by our DFT code, on a shifted 2×2×2 mesh, with the ions' part from the harmonic modes at Γ. One soft mode can dominate that part in a cell.", "known_error": "These weren't themselves checked against measurements. In 356 oxide cells both constants were a median 2% above those of a method in VASP, whose static constant erred by about 25% against measured oxides. That one was 1.6 to 1.8 times too high for five of nine films with much La or Zr, and only 0.4 to 0.6 of the four highest measured constants, those of Nb₂O₅, SrTa₂O₆, LaLuO₃ and a bismuth borate.", "electronic_dielectric_constant": 4.23, "static_dielectric_constant": 16.8, "mean_born_charges_e": {"Al": 3.2, "O": -2.26, "Ti": 4.66}}, "run_times": ["r²SCAN+rVV10 relaxation, perturbation theory with a field and Allen–Feldman sums in our DFT code (98 atoms): 332 s on 16 vCPUs (AMD EPYC)."]}